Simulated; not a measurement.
{"formula": "Zr3Ni2Cu4", "space_group": "P-62m", "property": "relaxed structure and formation energy", "method": {"name": "r²SCAN", "program": "dft", "known_error": "On alloys and other crystals with few anions or none in our tests, it missed measured formation enthalpies by 0.05 eV per atom and volumes by 1.5% on average. Its competing phases and elements may have used any of our builds. Put on one zero, their energies agreed within 0.13 meV per atom in nine of ten, but about one magnetic run in fifty ended in another state."}, "notes": ["A learned potential took the relaxation's first steps, and DFT finished it. No distortion of lower symmetry was looked for, except any that an order of spins or orbitals brings, so the crystal may be unstable against one.", "The hull is built from a list of measured and predicted phases of these elements, in the same method. Most of those were relaxed by a learned potential and then loosely by DFT, which in a few left the potential's cell as it was.", "In our tests the cohesive energies of 22 transition metals missed by 0.4 eV per atom on average, and a compound carries its elements' errors in proportion.", "The states at the Fermi level are averaged over about 0.1 eV.", "A label such as Cu1 counts that element's sites, in the structure's order.", "The formation energy is relative to ω-Zr (lower in r²SCAN than its usual form), ferromagnetic fcc Ni and fcc Cu.", "Our list of phases has no other structure of this formula, so none was compared."], "structure": {"cell": {"a": 6.795, "c": 3.36}, "sites": [["Zr", "3f", 0.4096, 0, 0], ["Ni", "2d", "1/3", "2/3", 0.5], ["Cu", "1a", 0, 0, 0], ["Cu", "3g", 0.7414, 0, 0.5]], "relaxed_in": "r²SCAN", "before_relaxation": {"source": "a guess, made by putting other elements into another crystal's structure, and relaxing or resizing it with learned potentials", "space_group": "P-62m", "cell": {"a": 6.813, "c": 3.336}, "sites": [["Zr", "3f", 0.4091, 0, 0], ["Ni", "2d", "1/3", "2/3", 0.5], ["Cu", "1a", 0, 0, 0], ["Cu", "3g", 0.7394, 0, 0.5]]}}, "values": {"formation_energy_eV_per_atom": -0.293, "energy_above_hull_meV_per_atom": 6, "cohesive_energy_eV_per_atom": 4.95, "band_gap_eV": 0.0, "states_at_fermi_level_per_eV_per_atom": 0.57, "unenhanced_sommerfeld_coefficient_mJ_per_K2_per_mol_of_atoms": 1.34, "density_g_per_cm3": 7.98, "volume_Å3_per_atom": 14.93, "magnetic_order": "none", "dimensions_of_bonding": 3, "is_polar": false, "nearest_neighbours_Å": {"Cu–Cu": 2.43, "Ni–Cu": 2.56, "Zr–Ni": 2.65}, "neighbours": {"Zr": "4 Ni at 2.65 Å, 7 Cu (1 at 2.78, 2 at 2.81 and 4 at 2.96 Å) and 2 Zr at 3.36 Å", "Ni": "3 Cu at 2.56 Å and 6 Zr at 2.65 Å", "Cu1": "6 Cu at 2.43 Å and 3 Zr at 2.78 Å", "Cu2": "2 Cu at 2.43 Å, 2 Ni at 2.56 Å and 6 Zr (2 at 2.81 and 4 at 2.96 Å)"}, "shortest_distances_of_other_pairs_Å": {"Ni–Ni": 3.36}, "lowest_mixture_of_other_formulas": [{"formula": "Zr14Cu51", "space_group": "P-6", "share_of_atoms": 0.516, "formation_energy_eV_per_atom": -0.176, "structure_is_from": "the Materials Project"}, {"formula": "ZrNi", "space_group": "Cmcm", "share_of_atoms": 0.365, "formation_energy_eV_per_atom": -0.456, "structure_is_from": "the Materials Project"}, {"formula": "ZrNiCu", "space_group": "Cmcm", "share_of_atoms": 0.119, "formation_energy_eV_per_atom": -0.348, "structure_is_by_analogy": true}], "energy_above_that_mixture_meV_per_atom": 6}, "notes_on_the_results": {"notes": ["The relaxed crystal is itself among the listed phases, one built by analogy with a form of Zr₃Cu₄Ge₂.", "No lower state came from starting with parallel or opposed spins."]}, "run_times": {"relaxation_and_ground_state": ["The learned potential PET-OMat, first guess at the structure, which DFT may not use (9 atoms): 10 s on 4 vCPUs (AMD EPYC).", "r²SCAN single point, 7 runs (9 atoms): from 15 s (432 k-points, light settings) to 43 s (432 k-points, spin-polarised, light settings) on 4 vCPUs (AMD EPYC), summing to 3.1 min.", "r²SCAN single point, 4 runs (18 atoms, spin-polarised, light settings): from 18 s (6×6×6 k-mesh) to 32 s (216 k-points) on 16 vCPUs (AMD EPYC), summing to 1.8 min.", "r²SCAN relaxation (9 atoms, 396 k-points, 5 steps): 31 s on 4 vCPUs (AMD EPYC).", "r²SCAN relaxation (9 atoms, 960 k-points, 5 steps): 17 s on 16 vCPUs (AMD EPYC).", "r²SCAN single point with band energies (9 atoms, 432 k-points, bands at 162 k-points): 13 s on 16 vCPUs (AMD EPYC).", "Together these used 52 vCPU-minutes."]}}